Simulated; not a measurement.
{"formula": "HfPdSn", "space_group": "F-43m", "property": "lattice thermal conductivity", "of": {"temperature_K": 300}, "method": {"name": "the phonons' Boltzmann equation with three-phonon, four-phonon and isotope scattering, and wave-like tunnelling between branches, on forces from r²SCAN", "program": "The DFT code, phono3py 4.13 and FourPhonon 1.3, with our own scripts for the force constants", "known_error": "In our test of r²SCAN near 300 K on 44 crystals that are bonded in three dimensions, it lay typically 13% above single crystals' measured values and 50% above polycrystals', and one in ten was off by a factor of 2."}, "notes": ["The crystal is taken as perfectly ordered, and any mixing of its elements on one kind of site, as in a solid solution, would usually lower the conductivity, and greatly if their masses differ widely.", "The conductivity is a mean over directions, for the perfect lattice as it is at 0 K, whether or not that survives to this temperature.", "The force constants were fitted to the forces in 78 randomly displaced supercells, with Born charges found by perturbation theory with r²SCAN.", "The strongest bonds set the cubic forces' share, which says little of a loosely held atom.", "The carriers' medians are weighted by the heat that each mode carries, and that of the free path needn't be the product of the other two. These medians follow whichever modes still carry the heat, so more scattering can raise them.", "Branches are counted from the lowest at each wavevector.", "The phonons' mesh has 4,913 wavevectors, and a listed mode's share of the heat is that of all its equivalent wavevectors together. The modes nearest Γ also stand for the longer waves that the mesh misses, so their shares, and those of the lowest frequencies, depend on the mesh.", "The grains' walls are taken to scatter every phonon.", "Wavevectors q are in the reciprocal axes of the conventional cell.", "The values leave out spin–orbit coupling.", "The remaining notes are on the crystal's structure and ground state.", "In an intermetallic compound, boride, carbide or silicide of a transition metal, the gap in r²SCAN can be too wide as well as too narrow."], "structure": {"cell": {"a": 6.323}, "sites": [["Hf", "4a", 0, 0, 0], ["Pd", "4c", 0.25, 0.25, 0.25], ["Sn", "4b", 0.5, 0.5, 0.5]], "relaxed_in": "r²SCAN", "starting_structure": "a measured one from the Crystallography Open Database"}, "values": {"conductivity_W_per_m_K": 15, "isotopically_pure_conductivity_W_per_m_K": 16, "conductivity_in_100_nm_grains_W_per_m_K": 8.4, "frequency_below_which_heat_is_carried_in_100_nm_grains_cm-1": {"50%": 87, "90%": 144}, "percent_of_heat_by_the_lowest_three_branches_in_100_nm_grains": 74, "lattice_thermal_diffusivity_mm2_per_s": 8.2, "isochoric_heat_capacity_MJ_per_m3_K": 1.89, "heat_carriers": {"median_free_path_nm": 61, "median_speed_km_per_s": 2.3, "median_lifetime_ps": 19, "percent_of_heat_capacity_that_carries_half_the_heat": 2.1}, "frequency_below_which_heat_is_carried_cm-1": {"50%": 63, "90%": 135}, "percent_of_heat_by_frequency_cm-1": {"0 to 20": 9, "20 to 40": 23, "40 to 60": 14, "60 to 80": 15, "80 to 100": 12, "100 to 120": 8, "120 to 140": 10, "140 to 160": 6, "over 160": 1}, "percent_of_heat_by_branch": {"1": 25, "2": 23, "3": 35, "4": 5, "5": 4, "6": 6, "7 to 9": 1}, "modes_that_carry_the_most_heat": [{"branch": 3, "at": "q = (1/17, 1/17, 1/17)", "equivalent_wavevectors": 8, "frequency_cm-1": 25, "speed_km_per_s": 4.7, "lifetime_ps": 220, "percent_of_heat": 5.9}, {"branch": 3, "at": "q = (2/17, 0, 0)", "equivalent_wavevectors": 6, "frequency_cm-1": 27, "speed_km_per_s": 4.3, "lifetime_ps": 230, "percent_of_heat": 3.8}, {"branch": 3, "at": "q = (3/17, 1/17, 1/17)", "equivalent_wavevectors": 24, "frequency_cm-1": 46, "speed_km_per_s": 4.4, "lifetime_ps": 48, "percent_of_heat": 2.5}, {"branch": 3, "at": "q = (2/17, 2/17, 0)", "equivalent_wavevectors": 12, "frequency_cm-1": 40, "speed_km_per_s": 4.5, "lifetime_ps": 75, "percent_of_heat": 2.1}, {"branch": 2, "at": "q = (3/17, 1/17, 1/17)", "equivalent_wavevectors": 24, "frequency_cm-1": 26, "speed_km_per_s": 2.5, "lifetime_ps": 130, "percent_of_heat": 2.1}, {"branch": 1, "at": "q = (3/17, 1/17, 1/17)", "equivalent_wavevectors": 24, "frequency_cm-1": 25, "speed_km_per_s": 2.5, "lifetime_ps": 130, "percent_of_heat": 2.1}, {"branch": 1, "at": "q = (2/17, 0, 0)", "equivalent_wavevectors": 6, "frequency_cm-1": 16, "speed_km_per_s": 2.6, "lifetime_ps": 320, "percent_of_heat": 1.9}, {"branch": 2, "at": "q = (2/17, 0, 0)", "equivalent_wavevectors": 6, "frequency_cm-1": 16, "speed_km_per_s": 2.6, "lifetime_ps": 320, "percent_of_heat": 1.9}], "heat_capacity_weighted_anharmonic_linewidth_percent_of_frequency": 0.58, "cubic_forces_at_classical_thermal_displacements_percent_of_harmonic": 14, "four_phonon_percent_of_heat_carrying_phonons_scattering": 4, "tunnelling_percent_of_conductivity": 0}, "ground_state": {"method": "r²SCAN", "program": "dft", "energy_above_hull_meV_per_atom": 0, "magnetic_order": "none"}, "notes_on_the_results": {"notes": ["The conductivity would be 5% higher without four-phonon scattering, and 2% lower in the relaxation-time approximation.", "Our own correction for the longest sound waves, which phono3py's mesh samples poorly, gives 9% of the conductivity.", "By the fitted force constants, the lowest optical mode at Γ is 151 cm⁻¹, with 51% of its kinetic energy on Hf and 43% on Sn; and the lowest mode of the waves that double the cell, at L, is 81 cm⁻¹, moving the atoms mostly across the wavevector, with 45% of its kinetic energy on Hf, 34% on Pd and 21% on Sn.", "A separate calculation of its harmonic spectrum, by frozen waves, found no imaginary mode at its own wavevectors."]}, "run_times": {"this_property": ["Drawing of randomly displaced supercells: 1 s on 4 vCPUs (AMD EPYC).", "r²SCAN single point, 82 runs: from 16 s (18 atoms, 48 k-points) to 76 s (30 atoms, 80 k-points) on 16 vCPUs (AMD EPYC), summing to 45 min.", "r²SCAN DFPT permittivity and Born charges with their ground state (3 atoms, 6×6×6 k-mesh, further k-points of its own for the field's response): 16 s on 4 vCPUs (AMD EPYC).", "phono3py and FourPhonon, phonon Boltzmann transport with three-phonon scattering and randomly sampled four-phonon processes, after a fit of force constants to given forces (3 atoms, 4,913 three-phonon q-points): 97 s on 16 vCPUs (AMD EPYC).", "Together these used 13 vCPU-hours."]}}